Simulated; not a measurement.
{"material": "Al(111) on SiC(110) (zinc blende structure)", "family": "metal films on covalent crystals", "design": {"metal": "Al(111)", "substrate": "SiC(110)"}, "interface": "Al(111) on SiC(110) (zinc blende structure)", "metal_structure": "fcc", "model": "A clean film on a clean face, at 0 K. It is strained to a common cell with at least six of its atoms to a layer, and never to a smaller one or a multiple of that, even where the two lattices match, so it usually meets the face at many different sites. The work of adhesion is the work to part them, or twice the metal's surface energy if that is less. The contact angle follows from it by the Young–Dupré equation.", "method": "r²SCAN+rVV10 with PAW at 450 eV, in the DFT code. The learned potential PET-MAD searched for the face's reconstruction and the film's placing, and DFT relaxed the lowest that it found, with the ceramic's lower half held and the film's outer layers rigid. There is no dipole correction. Each material's crystal and surface energy, and an insulator's band edges, were calculated once beforehand, and aren't among this design's timed runs.", "check_against_measurements": {"summary": "This method failed its check. The work of adhesion was compared with published wetting, mostly read at second hand. Nearly all is of liquid drops, whose works were divided by 0.78, the median ratio of the liquids' measured tensions to the calculated surface energies. On 27 pairs, changes were 0.65 J/m² off, where 0.45 was allowed and predicting none gives 0.61, and the values were 0.7 J/m² too high on average, perhaps because the measured faces were oxidised. Changes of metal on one crystal were 0.44 off, against 0.70, and changes of crystal 0.92, against 0.36. The angle was not scored, and the height and the barrier are unchecked. Only six of the listed crystals were compared, and no film of Sb, Bi or a compound.", "properties": {}}, "warnings": ["A barrier below about 1 eV may be no barrier at all, since r²SCAN's Fermi level stops near its own conduction edge, which lies up to 0.8 eV below HSE06's."], "work_of_adhesion_J_per_m2": 2.06, "work_to_part_J_per_m2": 2.57, "work_to_part_before_sides_relax_J_per_m2": 3.49, "work_to_part_by_PET_MAD_J_per_m2": 2.21, "given_back_as_sides_relax_J_per_m2": {"film": 0.3, "ceramic": 0.61}, "contact_angle_degrees": 0, "metal_surface_energy_J_per_m2": 1.03, "ceramic_surface_energy_mean_of_both_faces_J_per_m2": 3.4, "first_layer_above_highest_ceramic_atom_angstrom": 2.11, "first_layer_to_nearest_ceramic_atom": {"Al–C": {"least_angstrom": 2.01, "mean_angstrom": 2.6, "film_atoms": 13, "film_atoms_near_the_least": 7, "near_means_within_angstrom": 0.35}, "Al–Si": {"least_angstrom": 2.49, "mean_angstrom": 2.7, "film_atoms": 13, "film_atoms_near_the_least": 9, "near_means_within_angstrom": 0.35}}, "in_the_top_angstrom_of_a_cell_of_the_bare_face": "1 C and 1 Si", "area_angstrom2": 93.7, "film_principal_strains": [0.038, 0.0079], "angle_as_laid_between_film_shortest_in_plane_bond_and_face_shortest_repeat_degrees": 6.7, "k_mesh": [4, 2, 1], "electron_barrier_with_HSE06_edges_eV": 0.61, "ceramic_HSE06_gap_on_its_mesh_eV": 2.22, "barrier_range_over_the_middle_atoms_eV": 0.23, "barrier_definition": "The bulk's HSE06 conduction edge, lined up on the electrostatic potential at the slab's middle atoms, less the slab's r²SCAN+rVV10 Fermi level. The range is the span of those atoms' line-ups. That span is between single sites of a thin, relaxed slab, and isn't the mean's error. In 173 test designs the innermost atoms alone moved the mean by at most about 0.25 eV.", "bulk_HSE06_and_r2SCAN_edges_seconds_on_16_CPUs": 9, "structure_relaxed_by_PET_MAD": {"cell_angstrom": [[-6.154, 4.352, 0.0], [-9.231, -8.703, 0.0], [0.0, 0.0, 27.73]], "elements": ["C", "C", "C", "C", "C", "C", "C", "Si", "Si", "Si", "Si", "Si", "Si", "Si", "C", "C", "C", "C", "C", "C", "C", "Si", "Si", "Si", "Si", "Si", "Si", "Si", "C", "C", "C", "C", "C", "C", "C", "Si", "Si", "Si", "Si", "Si", "Si", "Si", "C", "C", "C", "C", "C", "C", "C", "Si", "Si", "Si", "Si", "Si", "Si", "Si", "C", "C", "C", "C", "C", "C", "C", "Si", "Si", "Si", "Si", "Si", "Si", "Si", "C", "C", "C", "C", "C", "C", "C", "Si", "Si", "Si", "Si", "Si", "Si", "Si", "Al", "Al", "Al", "Al", "Al", "Al", "Al", "Al", "Al", "Al", "Al", "Al", "Al", "Al", "Al", "Al", "Al", "Al", "Al", "Al", "Al", "Al", "Al", "Al", "Al", "Al", "Al", "Al", "Al", "Al", "Al", "Al", "Al", "Al", "Al", "Al", "Al", "Al", "Al", "Al", "Al", "Al", "Al", "Al", "Al", "Al", "Al", "Al", "Al", "Al", "Al", "Al"], "positions_angstrom": [[-10.763, -1.049, 5.5], [-7.686, -1.049, 5.5], [-1.532, -1.049, 5.5], [-4.609, -1.049, 5.5], [-13.84, -5.4, 5.5], [-10.763, -5.4, 5.5], [-7.686, -5.4, 5.5], [-12.301, -4.551, 5.724], [-9.224, -4.551, 5.724], [-9.224, -0.199, 5.724], [-6.147, -4.551, 5.724], [-6.147, -0.199, 5.724], [-3.07, -0.199, 5.724], [-6.147, 4.153, 5.724], [-12.304, -3.229, 7.006], [-9.228, -3.229, 7.006], [-9.228, 1.123, 7.006], [-6.15, -3.229, 7.006], [-6.15, 1.123, 7.006], [-3.073, 1.123, 7.006], [-9.228, -7.581, 7.006], [-10.766, -2.166, 6.974], [-7.689, -2.166, 6.974], [-7.689, 2.186, 6.974], [-4.612, -2.166, 6.974], [-4.612, 2.186, 6.974], [-10.766, -6.517, 6.974], [-7.689, -6.517, 6.974], [-10.77, -1.088, 8.569], [-7.693, -1.088, 8.569], [-1.539, -1.088, 8.569], [-4.616, -1.088, 8.569], [-4.616, 3.264, 8.569], [-10.77, -5.44, 8.569], [-7.693, -5.44, 8.569], [-12.308, -4.352, 8.569], [-9.231, -4.352, 8.569], [-9.231, -0.0, 8.569], [-6.154, -4.352, 8.569], [-6.154, -0.0, 8.569], [-3.077, -0.0, 8.569], [0.0, 0.0, 8.569], [-12.305, -3.268, 10.115], [-9.239, -3.263, 10.115], [-9.239, 1.094, 10.105], [-6.168, -3.258, 10.112], [-6.153, 1.097, 10.084], [-3.062, 1.083, 10.096], [-9.22, -7.625, 10.109], [-10.774, -2.169, 10.114], [-7.708, -2.17, 10.106], [-7.691, 2.168, 10.093], [-4.625, -2.182, 10.088], [-4.604, 2.165, 10.094], [-10.757, -6.535, 10.102], [-7.687, -6.528, 10.11], [-10.788, -1.051, 11.663], [-7.722, -1.036, 11.64], [-1.513, -1.109, 11.65], [-4.625, -1.054, 11.592], [-13.822, -5.464, 11.651], [-10.758, -5.452, 11.66], [-7.694, -5.425, 11.664], [-12.295, -4.374, 11.669], [-9.235, -4.355, 11.678], [-9.263, 0.04, 11.687], [-6.171, -4.329, 11.689], [-6.16, 0.01, 11.62], [-3.054, -0.03, 11.627], [-9.205, -8.737, 11.654], [-12.301, -3.273, 13.165], [-9.254, -3.234, 13.165], [-9.287, 1.191, 13.178], [-6.192, -3.185, 13.173], [-6.122, 1.043, 13.173], [-3.037, 1.017, 13.15], [-9.196, -7.654, 13.156], [-10.792, -2.203, 13.138], [-7.74, -2.171, 13.122], [-7.671, 2.098, 13.147], [-4.674, -2.112, 13.123], [-4.574, 2.078, 13.126], [-10.738, -6.625, 13.128], [-7.681, -6.59, 13.132], [-16.429, -6.25, 15.623], [-18.74, -7.648, 15.168], [-12.26, -3.762, 15.124], [-15.229, -3.903, 15.084], [-18.181, -4.125, 15.019], [-14.833, -8.837, 14.793], [-8.015, -1.143, 15.494], [-10.898, -1.264, 15.503], [-13.811, -1.386, 15.51], [-10.664, -5.94, 15.548], [-13.597, -6.088, 15.565], [-6.256, -3.365, 15.18], [-9.287, -3.611, 15.143], [-14.743, -7.468, 17.57], [-17.512, -7.776, 17.645], [-10.65, -4.336, 17.68], [-13.501, -4.612, 17.73], [-16.341, -4.915, 17.795], [-19.107, -5.402, 17.392], [-6.496, -1.411, 17.61], [-9.438, -1.784, 17.702], [-12.312, -2.078, 17.671], [-15.196, -2.371, 17.638], [-11.948, -7.059, 17.648], [-11.068, 0.647, 17.598], [-7.778, -4.032, 17.629], [-13.178, -8.069, 19.927], [-16.018, -8.403, 19.927], [-9.154, -5.056, 19.927], [-11.994, -5.391, 19.927], [-14.834, -5.726, 19.927], [-17.675, -6.06, 19.927], [-5.13, -2.043, 19.927], [-7.97, -2.378, 19.927], [-10.81, -2.713, 19.927], [-13.651, -3.048, 19.927], [-16.491, -3.382, 19.927], [-9.627, -0.035, 19.927], [-12.467, -0.37, 19.927], [-16.176, -6.73, 22.23], [-19.016, -7.064, 22.23], [-12.152, -3.717, 22.23], [-14.992, -4.052, 22.23], [-17.833, -4.387, 22.23], [-14.519, -9.073, 22.23], [-8.128, -0.704, 22.23], [-10.968, -1.039, 22.23], [-13.809, -1.374, 22.23], [-10.495, -6.06, 22.23], [-13.335, -6.395, 22.23], [-6.471, -3.048, 22.23], [-9.312, -3.382, 22.23]]}, "structure_relaxed_by_DFT": {"cell_angstrom": [[-6.154, 4.352, 0.0], [-9.231, -8.703, 0.0], [0.0, 0.0, 27.73]], "elements": ["C", "C", "C", "C", "C", "C", "C", "Si", "Si", "Si", "Si", "Si", "Si", "Si", "C", "C", "C", "C", "C", "C", "C", "Si", "Si", "Si", "Si", "Si", "Si", "Si", "C", "C", "C", "C", "C", "C", "C", "Si", "Si", "Si", "Si", "Si", "Si", "Si", "C", "C", "C", "C", "C", "C", "C", "Si", "Si", "Si", "Si", "Si", "Si", "Si", "C", "C", "C", "C", "C", "C", "C", "Si", "Si", "Si", "Si", "Si", "Si", "Si", "C", "C", "C", "C", "C", "C", "C", "Si", "Si", "Si", "Si", "Si", "Si", "Si", "Al", "Al", "Al", "Al", "Al", "Al", "Al", "Al", "Al", "Al", "Al", "Al", "Al", "Al", "Al", "Al", "Al", "Al", "Al", "Al", "Al", "Al", "Al", "Al", "Al", "Al", "Al", "Al", "Al", "Al", "Al", "Al", "Al", "Al", "Al", "Al", "Al", "Al", "Al", "Al", "Al", "Al", "Al", "Al", "Al", "Al", "Al", "Al", "Al", "Al", "Al", "Al"], "positions_angstrom": [[-10.763, -1.049, 5.5], [-7.686, -1.049, 5.5], [-1.532, -1.049, 5.5], [-4.609, -1.049, 5.5], [-13.84, -5.4, 5.5], [-10.763, -5.4, 5.5], [-7.686, -5.4, 5.5], [-12.301, -4.551, 5.724], [-9.224, -4.551, 5.724], [-9.224, -0.199, 5.724], [-6.147, -4.551, 5.724], [-6.147, -0.199, 5.724], [-3.07, -0.199, 5.724], [-6.147, 4.153, 5.724], [-12.304, -3.229, 7.006], [-9.228, -3.229, 7.006], [-9.228, 1.123, 7.006], [-6.15, -3.229, 7.006], [-6.15, 1.123, 7.006], [-3.073, 1.123, 7.006], [-9.228, -7.581, 7.006], [-10.766, -2.166, 6.974], [-7.689, -2.166, 6.974], [-7.689, 2.186, 6.974], [-4.612, -2.166, 6.974], [-4.612, 2.186, 6.974], [-10.766, -6.517, 6.974], [-7.689, -6.517, 6.974], [-10.77, -1.088, 8.569], [-7.693, -1.088, 8.569], [-1.539, -1.088, 8.569], [-4.616, -1.088, 8.569], [-4.616, 3.264, 8.569], [-10.77, -5.44, 8.569], [-7.693, -5.44, 8.569], [-12.308, -4.352, 8.569], [-9.231, -4.352, 8.569], [-9.231, 0.0, 8.569], [-6.154, -4.352, 8.569], [-6.154, 0.0, 8.569], [-3.077, 0.0, 8.569], [0.0, 0.0, 8.569], [-12.304, -3.263, 10.114], [-9.239, -3.256, 10.113], [-9.24, 1.103, 10.1], [-6.169, -3.249, 10.109], [-6.152, 1.104, 10.08], [-3.06, 1.088, 10.093], [-9.218, -7.62, 10.108], [-10.775, -2.162, 10.113], [-7.71, -2.16, 10.106], [-7.691, 2.174, 10.09], [-4.625, -2.172, 10.086], [-4.602, 2.171, 10.093], [-10.755, -6.529, 10.103], [-7.687, -6.522, 10.111], [-10.792, -1.041, 11.654], [-7.725, -1.021, 11.631], [-1.506, -1.106, 11.64], [-4.623, -1.045, 11.582], [-13.816, -5.463, 11.645], [-10.755, -5.449, 11.654], [-7.695, -5.42, 11.657], [-12.291, -4.373, 11.666], [-9.235, -4.351, 11.674], [-9.271, 0.049, 11.677], [-6.176, -4.322, 11.681], [-6.16, 0.015, 11.611], [-3.05, -0.03, 11.619], [-9.199, -8.737, 11.652], [-12.296, -3.271, 13.152], [-9.251, -3.221, 13.148], [-9.293, 1.204, 13.166], [-6.197, -3.166, 13.151], [-6.116, 1.041, 13.162], [-3.021, 1.009, 13.141], [-9.187, -7.66, 13.152], [-10.792, -2.19, 13.136], [-7.743, -2.145, 13.12], [-7.672, 2.102, 13.134], [-4.684, -2.089, 13.117], [-4.563, 2.078, 13.123], [-10.729, -6.62, 13.131], [-7.679, -6.582, 13.135], [-16.358, -6.329, 15.589], [-18.762, -7.554, 15.167], [-12.266, -3.738, 15.119], [-15.244, -3.912, 15.092], [-18.167, -4.134, 15.026], [-14.807, -8.797, 14.823], [-8.036, -1.049, 15.454], [-10.899, -1.207, 15.474], [-13.829, -1.367, 15.498], [-10.658, -5.926, 15.528], [-13.567, -6.101, 15.542], [-6.297, -3.344, 15.154], [-9.279, -3.574, 15.132], [-14.706, -7.489, 17.553], [-17.492, -7.795, 17.608], [-10.648, -4.293, 17.619], [-13.491, -4.58, 17.658], [-16.309, -4.897, 17.716], [-19.074, -5.422, 17.389], [-6.48, -1.43, 17.546], [-9.424, -1.794, 17.652], [-12.304, -2.069, 17.634], [-15.197, -2.353, 17.629], [-11.931, -7.063, 17.621], [-11.061, 0.645, 17.57], [-7.767, -4.008, 17.591], [-13.187, -8.075, 19.888], [-16.027, -8.41, 19.888], [-9.163, -5.063, 19.888], [-12.003, -5.398, 19.888], [-14.844, -5.732, 19.888], [-17.684, -6.067, 19.888], [-5.139, -2.05, 19.888], [-7.98, -2.385, 19.888], [-10.82, -2.72, 19.888], [-13.66, -3.054, 19.888], [-16.501, -3.389, 19.888], [-9.636, -0.042, 19.888], [-12.477, -0.376, 19.888], [-16.185, -6.736, 22.192], [-19.025, -7.071, 22.192], [-12.161, -3.724, 22.192], [-15.002, -4.059, 22.192], [-17.842, -4.393, 22.192], [-14.528, -9.08, 22.192], [-8.137, -0.711, 22.192], [-10.978, -1.046, 22.192], [-13.818, -1.381, 22.192], [-10.504, -6.067, 22.192], [-13.345, -6.402, 22.192], [-6.48, -3.054, 22.192], [-9.321, -3.389, 22.192]]}, "work_of_adhesion_is_capped": "The calculated work to part is larger than the metal's own work of cohesion, so the work of adhesion is the latter. The work to part is the interface's, and a margin of under about 0.1 J/m² doesn't settle which would break first.", "run_times": ["search of a film's placings with PET-MAD (136 atoms): 115 s on 16 vCPUs (AMD EPYC).", "r²SCAN+rVV10 relaxation of a slab, 5 runs (52 to 136 atoms): 51 to 376 s each on 16 vCPUs (AMD EPYC, Intel Xeon).", "r²SCAN+rVV10 levels of a slab (136 atoms): 43 s on 16 vCPUs (Intel Xeon)."]}